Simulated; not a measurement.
{"formula": "Ti2PtCu2AuZn2", "space_group": "P-4m2", "property": "plasma frequency and Fermi velocity", "method": {"name": "r²SCAN", "program": "The DFT code and BoltzTraP2 26.3.1", "known_error": "In our tests on 28 metals, its plasma frequencies missed the measured ones by 13% in the median and were mostly too high, most of all in the magnets Fe and FeSn, at 1.7 and 2.6 times the measured."}, "notes": ["BoltzTraP2 interpolated the bands from 168 irreducible k-points. The sums over the Fermi surface are at 300 K, without spin–orbit coupling. The plasma frequency is Drude's, unscreened. All electrons are taken to have one mean free path λ, which isn't calculated. Correlations that make electrons heavier are left out."], "structure": {"cell": {"a": 4.31, "c": 6.21}, "sites": [["Ti", "2g", 0, 0.5, 0.2406], ["Pt", "1a", 0, 0, 0], ["Cu", "1b", 0.5, 0.5, 0], ["Cu", "1d", 0, 0, 0.5], ["Au", "1c", 0.5, 0.5, 0.5], ["Zn", "2g", 0, 0.5, 0.7514]], "relaxed_in": "r²SCAN", "starting_structure": "a calculated one from the Open Quantum Materials Database"}, "values": {"plasma_frequency_eV": 3.61, "rms_fermi_velocity_1e5_m_per_s": 3.39, "resistivity_times_mean_free_path_1e-16_ohm_m2": 13.4, "lowest_plasma_frequency_eV": 3.59, "highest_plasma_frequency_eV": 3.62, "resistivity_times_mean_free_path_along_best_axis_1e-16_ohm_m2": 13.1, "resistivity_times_mean_free_path_along_worst_axis_1e-16_ohm_m2": 13.9}, "ground_state": {"method": "r²SCAN", "program": "dft", "energy_above_hull_meV_per_atom": 37, "magnetic_order": "none"}, "notes_on_the_results": {"notes": ["The plasma frequency is 3.62 eV in the ab plane and 3.59 along c, with a root mean square of 3.61. On their own k-mesh, these sums have 0.63 states per eV and atom at the Fermi level.", "The resistivity times λ is 13.1 × 10⁻¹⁶ Ω m² in the ab plane and 13.9 along c, with a harmonic mean of 13.4."]}, "run_times": {"this_property": ["r²SCAN single point with band energies, 2 runs (8 atoms, 392 k-points): 22 s (bands at 75 k-points) and 34 s (bands at 168 k-points) on 4 vCPUs (AMD EPYC).", "r²SCAN single point with band energies (8 atoms, 392 k-points, bands at 320 k-points): 19 s on 16 vCPUs (AMD EPYC).", "BoltzTraP2, band interpolation and Boltzmann transport, 2 runs (8 atoms, 6 bands): 3 s (75 irreducible k-points) and 4 s (168 irreducible k-points) on 4 vCPUs (AMD EPYC).", "Together these used 9.3 vCPU-minutes."]}}